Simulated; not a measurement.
{"formula": "K6VBr8", "space_group": "Fm-3m", "property": "Bader charges", "method": {"name": "r²SCAN+U+rVV10 (U = 1 eV on V), with Bader's analysis of the density", "program": "our DFT code", "known_error": "In our tests on over 100 crystals, our DFT code's and VASP's mean charges of an element differed by 0.01 e in the median, and by about 0.3 e at most, in perchlorates, where our DFT code's match a calculation with all the electrons."}, "notes": ["A Bader charge is not an oxidation state: in a salt it's usually smaller, and in an alloy it also counts how the atoms share the space.", "Our own script averages the atoms' charges, and gives any maximum of the density on a bond between two like atoms of a non-metal or metalloid to those atoms.", "The remaining notes are on the crystal's structure and ground state.", "In our tests on five chlorides and bromides, the gap in r²SCAN with a U was up to 1.5 eV too narrow.", "r²SCAN+U+rVV10 can choose the wrong magnetic order, or give one to a crystal that really has none."], "caution": "The crystal's structure or ground state is in some doubt; see the notes after the results.", "values": {"mean_charges_e": {"K": 0.84, "V": 1.37, "Br": -0.8}, "mean_basin_volumes_Å3": {"K": 21.8, "V": 13.0, "Br": 42.6}}, "structure": {"cell": {"a": 12.889}, "sites": [["K", "24d", 0, 0.25, 0.25], ["V", "4a", 0, 0, 0], ["Br", "8c", 0.25, 0.25, 0.25], ["Br", "24e", 0.2103, 0, 0]], "relaxed_in": "r²SCAN+U+rVV10 (U = 1 eV on V)", "starting_structure": "a calculated one, made by putting other elements into a structure from the Materials Project or the Crystallography Open Database and relaxing it with the learned potential PET-OMat"}, "ground_state": {"method": "r²SCAN+U+rVV10", "program": "our DFT code", "energy_above_hull_meV_per_atom": 25, "magnetic_order": "ferromagnetic", "kind_of_order_is_decided_in_this_method": false}, "notes_on_the_results": {"notes": ["The basins leave out 10% of the cell, where the density is under 0.001 electrons per bohr³.", "The remaining notes are on the crystal's structure and ground state.", "The magnetic order is undecided, since the lowest states are too close to rank with confidence. The spins lie 9.1 Å or more apart and hardly couple, so they would be paramagnetic at all but the lowest temperatures.", "The gap depends on the order: in r²SCAN+U+rVV10 and on the same k-points, another state, with opposed spins and no net moment, has a gap that is 0.07 eV wider."]}, "run_times": {"this_property": ["Our DFT code, r²SCAN+U+rVV10 single point with Bader charges (15 atoms, 4×4×4 k-mesh, spin-polarised): 84 s on 4 vCPUs (Intel Xeon)."]}}